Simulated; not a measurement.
{"formula": "Mg6SnO8", "space_group": "Fm-3m", "property": "point defect", "of": {"defect": "Li on Mg's site"}, "method": {"name": "DD-RSH-CAM supercell at one k-point, with the atoms held where r²SCAN left them after a search in PBEsol (or, for a state with two separate holes, where PBEsol+U then moved them), and corrected for its size", "program": "VASP 6.6.1, with our DFT code for the band gap and the permittivities, and pydefect 0.10.1 for the correction", "known_error": "Four deep acceptors' levels were 0.4 to 1.2 eV deeper than measured. No level for a second hole on a separate O was checked against measurement."}, "notes": ["Charges from +1 to −1 were calculated, in a supercell of 90 atoms whose images lie 10.5 Å apart. There, at one mean-value k-point, away from Γ, VASP relaxed ten defect structures with PBEsol, and then, with r²SCAN, the best at each charge that the defect held. A relaxation stops, often at its first step in the second functional, once it is predicted to gain under 4 meV more in the first or 8 meV in the second, and that gain is counted. One that runs out of steps may have up to 50 meV left. The size correction (after Kumagai and Oba) uses a static permittivity of 9.7.", "VASP then ran DD-RSH-CAM on four of the defect's structures and on the perfect cell, with the atoms held. Those are the states that were stable in r²SCAN or might become so, and the hybrid hasn't tested any other charge. The valence-band top is the perfect cell's highest level, moved by r²SCAN's step from its k-point to the true top, and the gap of 7.5 eV is DD-RSH-CAM's by our DFT code. These values leave out spin–orbit coupling, which hardly changes the ground state's gap. DD-RSH-CAM's share of exact exchange falls from 100% at short range to 32% at long range, which is the inverse of the crystal's electronic permittivity, and is half way between at 0.3 Å.", "In our tests on nine oxides of Zn, Cd or main-group metals, DD-RSH-CAM's gap was always wider than the measured one, by 0.7 eV on average. So this gap may be too wide, and levels may lie nearer one edge or both than is given.", "The remaining notes are on the crystal's structure and ground state.", "The gap in r²SCAN is typically 20 to 30% too narrow, by our tests."], "caution": "Some of these results are doubtful; see the notes after them.", "structure": {"cell": {"a": 8.537}, "sites": [["Mg", "24d", 0, 0.25, 0.25], ["Sn", "4a", 0, 0, 0], ["O", "8c", 0.25, 0.25, 0.25], ["O", "24e", 0.2391, 0, 0]], "relaxed_in": "r²SCAN", "starting_structure": "a guess, made by putting other elements into a known structure and scaling its cell"}, "values": {"host_band_gap_eV": 7.51, "stable_charges": [1, 0, -1], "further_charges_may_be_stable": true, "transition_levels": [{"charges": "+1/0", "above_valence_band_eV": 1.62, "below_conduction_band_eV": 5.88}, {"charges": "0/-1", "above_valence_band_eV": 1.96, "below_conduction_band_eV": 5.55}]}, "ground_state": {"method": "r²SCAN", "program": "our DFT code", "energy_above_hull_meV_per_atom": 64, "magnetic_order": "none"}, "notes_on_the_results": {"notes": ["The perfect crystal gains by a distortion that a defect or a carrier set off in another calculation, so it is probably unstable at 0 K, and these numbers are for the undistorted form.", "At a charge of +1, DD-RSH-CAM was also run on a state with two holes on separate O atoms and parallel spins, which PBEsol and r²SCAN seldom keep. For its structure, VASP relaxed the state at a charge of 0 in PBEsol with a Hubbard U of 7 eV on O's 2p shell. It then started a second hole on each of two likely O atoms nearby, in turn, and kept the lowest result. The atoms' moves as that hole settled were added to the structure that the hybrid has at 0, and the atoms were held there. No energy here includes the U. With its holes 3.4 Å apart, and both 2.3 Å from the defect, it lies 0.43 eV below the search's own state at a charge of +1, and so is the one that counts. The search's state has no spin, and holds both holes in an O–O bond of 1.57 Å, a peroxide. The search may have missed a peroxide on another pair of O atoms that is lower than either state. That would put the second hole's level further above the valence-band top, and could leave the charge between the two levels unstable. The separate holes were calculated on no other pair of O atoms, nor with opposed spins, so a state with two holes may lie lower than any here. Nor was a third hole started on a further O, which might add a level.", "As the Fermi level rises through the gap, the defect's charge goes from +1 to 0, then −1. (+1/0) lies 1.62 eV above the valence-band top and 5.88 eV below the conduction-band bottom. (0/−1) lies 1.96 eV above the valence-band top and 5.55 eV below the conduction-band bottom.", "Counting from the valence-band top, the study from r²SCAN's energies, in HSE06's gap of 5.6 eV, has (0/−1) at 1.33 eV. That puts (0/−1) 4.24 eV below HSE06's conduction-band bottom. That study's energy at a charge of 0 isn't plain r²SCAN's, whose self-interaction tends to spread a carrier. The trapped hole's energy is taken from its orbital, as calculated in the same structure without that carrier.", "At a charge of −1, it has 6 O at 2.18 to 2.24 Å, where Mg had 6 O at 2.14 Å. At a charge of 0, with one unpaired electron and 68% of the atoms' spin on one O, it has 5 O at 1.99 to 2.32 Å, where Mg had 6 O at 2.14 Å (of which 1 O is now 2.56 Å away), and lies 0.3 Å off the site. At a charge of +1, with two unpaired electrons and 74% of the atoms' spin on two O, it has 4 O at 1.91 to 2.23 Å, where Mg had 6 O at 2.14 Å (of which 2 O are now 2.65 to 2.69 Å away), and lies 0.5 Å off the site.", "At a charge of +1, DD-RSH-CAM leaves a force of 1.1 eV/Å, net of any in the perfect cell, on an atom, so that state might gain up to some tenths of an eV by relaxing. With self-interaction taken out, the study in r²SCAN traps a hole 1.33 eV from the valence-band top, at a charge of 0. Methods can differ by half an eV or more on such a carrier, even on one structure.", "Except in the state with two separate holes, each charge's spin was chosen at a k-point that splits degenerate levels, and in PBEsol unless another came close there, so a higher one may be the true one. Only the nearest neighbours are listed, so longer bonds may be left out."]}, "run_times": {"this_property": ["Our DFT code, r²SCAN DFPT permittivity and Born charges with their ground state (15 atoms, 4×4×4 k-mesh, further k-points of its own for the field's response): 15 s on 4 vCPUs (AMD EPYC).", "Our DFT code, RPA@r²SCAN dielectric matrix at one q-point with its ground state (15 atoms, 4 k-points, 649 empty bands, 150 eV screening cutoff): 9 s on 16 vCPUs (AMD EPYC).", "Our DFT code, DD-RSH-CAM single point (15 atoms, 3×3×3 k-mesh): 14 s on 16 vCPUs (AMD EPYC).", "Our DFT code, DD-RSH-CAM's screened stand-in single point with band energies (15 atoms, 3×3×3 k-mesh, bands at 1 k-point): 16 s on 16 vCPUs (AMD EPYC).", "Our DFT code, HSE06 single point with band energies (15 atoms, 3×3×3 k-mesh, bands at 1 k-point): 12 s on 16 vCPUs (AMD EPYC).", "Our DFT code, r²SCAN single point with band energies (15 atoms, 5×5×5 k-mesh, bands at 4 k-points): 4 s on 4 vCPUs (AMD EPYC).", "Our DFT code, r²SCAN DFPT Γ-point phonons, permittivity and Born charges with their ground state (15 atoms, 4×4×4 k-mesh, further k-points of its own for the field's response): 16 s on 16 vCPUs (AMD EPYC).", "pydefect, finite-size charge corrections, 19 runs: 2 to 3 s each on 4 vCPUs (AMD EPYC), summing to 44 s.", "Its runs, timed or not, include those on the perfect crystal, and the semilocal search for the defect's structures."]}}